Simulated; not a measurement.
{"formula": "Rb2PbHg2Te4", "space_group": "C2/m", "property": "orbital make-up of the electronic states", "method": {"name": "r²SCAN+rVV10, with Löwdin's projections of the states", "program": "our DFT code", "known_error": "In our tests on 61 crystals, our DFT code and VASP agreed within 0.05 eV on a centre and 1 point on a share nine times in ten, but another choice of orbitals often changes a share by 10 to 60% of itself, and typically moves a centre by 0.1 eV, or by 0.3 for an early metal's d and 0.7 for a metal's p."}, "notes": ["Our DFT code projects the states on free atoms' orbitals, made orthogonal by Löwdin's method, and our own script averages over energy, so counts and shares are approximate.", "A shell's centre is the mean energy of the middle 80% of its filled states, over all its element's atoms, and its marks are the means around their 10% and 90% points. Its count includes its share of the bonds, so a formally empty shell has one too.", "Energies are from the valence-band top, and states are counted down to −17 eV. A shell may have gaps between its marks, so its centre is a mean and needn't be a level. Weight in a distant band can pull a mark far out, and the centre too.", "The shares of the highest filled and the lowest empty state are means over any states that are degenerate with them. Those within 0.3 eV can differ, since a flatter band nearby can outweigh that state.", "These states are calculated without spin–orbit coupling, which would split Hg 5d, Pb 6p, Rb 4p and Te 5p.", "The remaining notes are on the crystal's structure and ground state.", "Without spin–orbit coupling, a narrow gap in r²SCAN+rVV10 of a compound of Sb, Te, Hg or Tl can be too wide as well as too narrow."], "caution": "Some of these results are doubtful; see the notes after them.", "structure": {"cell": {"a": 17.233, "b": 4.656, "c": 8.606, "beta": 109.53}, "sites": [["Rb", "4i", 0.1292, 0, 0.5657], ["Pb", "2a", 0, 0, 0], ["Hg", "4i", 0.3345, 0, 0.0156], ["Te", "4i", 0.2038, 0, 0.1928], ["Te", "4i", 0.4877, 0, 0.2563]], "relaxed_in": "r²SCAN+rVV10", "starting_structure": "a calculated one from the Alexandria database"}, "values": {"filled_shells": {"Rb 4p": {"electrons_per_atom": 6.0, "centre_eV": -11.37, "lower_mark_eV": -11.6, "upper_mark_eV": -11.0}, "Pb 6s": {"electrons_per_atom": 2.0, "centre_eV": -7.31, "lower_mark_eV": -9.7, "upper_mark_eV": -2.1}, "Pb 6p": {"electrons_per_atom": 1.8, "centre_eV": null, "lower_mark_eV": null, "upper_mark_eV": -1.3}, "Hg 5d": {"electrons_per_atom": 10.0, "centre_eV": -6.91, "lower_mark_eV": -7.3, "upper_mark_eV": -6.4}, "Te 5s": {"electrons_per_atom": 1.9, "centre_eV": -10.58, "lower_mark_eV": -11.6, "upper_mark_eV": -7.2}, "Te 5p": {"electrons_per_atom": 4.8, "centre_eV": -1.75, "lower_mark_eV": -4.8, "upper_mark_eV": -0.5}}, "shares_within_0.3_eV_of_the_valence_band_top_percent": {"Te 5p": 85, "Pb 6s": 7, "Pb 6p": 1, "Hg 5d": 1, "Te 5s": 1, "the rest": 5}, "shares_within_0.3_eV_of_the_conduction_band_bottom_percent": {"Te 5p": 31, "Pb 6p": 10, "Te 5s": 2, "Hg 5d": 1, "the rest": 56}, "shares_of_the_highest_filled_state_percent": {"Te 5p": 86, "Pb 6s": 9, "Hg 5d": 1, "the rest": 4}, "shares_of_the_lowest_empty_state_percent": {"Te 5p": 26, "Pb 6p": 10, "Te 5s": 3, "Hg 5d": 1, "the rest": 60}}, "ground_state": {"method": "r²SCAN+rVV10", "program": "our DFT code", "energy_above_hull_meV_per_atom": 6, "magnetic_order": "none"}, "notes_on_the_results": {"notes": ["Part of Pb 6p lies far down, among the s bands, which pull its lower mark down to −10.2 eV, and can pull its centre too, which comes out at −3.29 eV, so neither is given as a value.", "The highest energy at which Rb 4p holds most of the states is −11.03 eV, with no empty range between that and the next filled states.", "The rest of the states lies in shells that aren't named, such as most elements' outer s, or in no orbital, as between the atoms. At the conduction-band bottom it is so large that the named shells are a poor description. Most metals' empty p shells aren't projected on, so their neighbours' counts and shares take in part of that weight."]}, "run_times": {"this_property": ["Our DFT code, r²SCAN+rVV10 single point with density of states (9 atoms, 196 k-points, 1,183-point k-mesh for the density of states): 70 s on 16 vCPUs (Intel Xeon)."]}}